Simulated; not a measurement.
{"formula": "KCu3Se2", "space_group": "C2/m", "property": "spin–orbit splittings at the band edges", "method": {"name": "r²SCAN with spin–orbit coupling", "program": "dft", "known_error": "In our tests on 11 semiconductors with no atom heavier than tellurium, r²SCAN's split-off energies were typically 5% under the measured ones (in Carrier and Wei, arXiv:cond-mat/0403409), while its gaps are usually too narrow, and its spin splittings have had only one test against measurement (Sakano et al., arXiv:1205.3005)."}, "notes": ["The bands, and so the gap, were made self-consistent with spin–orbit coupling, with no atom moved.", "The crystal has an inversion, which with time reversal keeps every level twofold, so no band's spins are split.", "Coordinates of k are in the reciprocal axes of the conventional cell.", "The remaining notes are on the crystal's structure and ground state.", "r²SCAN puts Cu's and Ag's filled d levels too high, so such a compound's gap is typically 0.6 to 1.1 eV too narrow, and can close."], "caution": "The crystal's structure or ground state is in some doubt; see the notes after the results.", "structure": {"cell": {"a": 15.172, "b": 3.995, "c": 8.4, "beta": 112.23}, "sites": [["K", "4i", 0.1356, 0, 0.0477], ["Cu", "4i", 0.0603, 0, 0.4135], ["Cu", "4i", 0.3106, 0, 0.5527], ["Cu", "4i", 0.4143, 0, 0.3775], ["Se", "4i", 0.1976, 0, 0.6878], ["Se", "4i", 0.4777, 0, 0.7663]], "relaxed_in": "r²SCAN", "starting_structure": "a calculated one from the Open Quantum Materials Database"}, "values": {"r²SCAN_gap_without_the_coupling_eV": 0.39, "r²SCAN_gap_with_the_coupling_eV": 0.38, "valence_top_at": "near k = (0.11, 0, −0.26)", "conduction_bottom_at": "Γ", "valence_spin_splitting_meV": 0, "valence_spin_splitting_coefficient_α_eV_Å": 0, "conduction_spin_splitting_meV": 0, "conduction_spin_splitting_coefficient_α_eV_Å": 0}, "ground_state": {"method": "r²SCAN", "program": "dft", "energy_above_hull_meV_per_atom": 23, "magnetic_order": "none"}, "notes_on_the_results": {"notes": ["Without the coupling, neither edge is a threefold level that lies clear of the other bands, so no split-off energy is given.", "The remaining notes are on the crystal's structure and ground state.", "Learned potentials relaxed some other structures of this formula and put them higher, and DFT didn't calculate them, so one may still be lower."]}, "run_times": {"this_property": ["r²SCAN+SOC single point with band energies (12 atoms, 80 k-points, with a search for the band edges over many further k-points): 20 s on 16 vCPUs (AMD EPYC)."]}}